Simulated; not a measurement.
{"formula": "TlAg2CaCl8", "space_group": "P2/m", "property": "refractive index and optical absorption", "method": {"name": "r²SCAN+rVV10 by independent particles, moved to HSE06's gap, without excitons, local fields, phonons or spin–orbit coupling", "program": "dft", "known_error": "We have no test on magnets, and in our tests on 54 other crystals with direct gaps over 1.2 eV, it missed the refractive index measured below the gap by 3% on average."}, "notes": ["The onsets share the error of HSE06's gap. We have no test on such magnets, and in our tests on 44 magnetic insulators of 3d metals HSE06 missed the measured gap by 0.7 eV on average.", "The remaining notes are on the crystal's structure and ground state.", "r²SCAN+rVV10 can choose the wrong magnetic order, or give one to a crystal that really has none."], "caution": "Some of these results are doubtful; see the notes after them.", "values": {"refractive_index_at_long_wavelengths": 2.97, "electronic_permittivity": 10.2, "refractive_index_at_589_nm": 2.27, "refractive_index_at_589_nm_by_polarisation": {"along b": 1.77, "at 38° from c": 2.24, "at 42° from a": 2.79}, "birefringence_at_long_wavelengths": 2.618, "birefringence_at_589_nm": 1.016, "abbe_number": null, "onset_of_direct_absorption_at_1_per_μm_eV": 0.57, "onset_above_band_gap_eV": 0.0, "onset_of_direct_absorption_at_10_per_μm_eV": 0.6, "direct_absorption_at_589_nm_per_μm": 14, "efficiency_of_an_ideal_solar_cell_0.5_μm_thick_by_direct_absorption_percent": 16.4}, "structure": {"cell": {"a": 6.106, "b": 7.791, "c": 6.485, "beta": 94.23}, "sites": [["Tl", "1a", 0, 0, 0], ["Ag", "2l", 0.5, 0.2521, 0.5], ["Ca", "1b", 0, 0.5, 0], ["Cl", "2m", 0.2698, 0, 0.3495], ["Cl", "2n", 0.2641, 0.5, 0.3566], ["Cl", "4o", 0.2358, 0.238, 0.8488]], "relaxed_in": "r²SCAN+rVV10", "starting_structure": "a calculated one from the Alexandria database"}, "ground_state": {"method": "r²SCAN+rVV10", "program": "dft", "energy_above_hull_meV_per_atom": 31, "magnetic_order": "antiferromagnetic"}, "notes_on_the_results": {"notes": ["Every transition is moved up by 0.36 eV, which makes the least direct gap 0.57 eV, as in HSE06. That is also its band gap.", "The transition across r²SCAN+rVV10's least direct gap is weak: its Kane energy 2|p|²/m is 0.14 eV, as a mean over polarisations. No transition at that point up to 3.0 eV higher has a mean Kane energy of 1 eV. But absorption is strong just above that gap, so the transition across the least direct gap doesn't describe the edge.", "Some polarisation reaches 1 per μm at 0.57 eV, and at 2.24 eV all of them do, a spread of 1.67 eV. The first polarisation lies along b and the last at 42° from c, 90° apart. In between, the strongest absorption falls back to 1.6 per μm, at 1.64 eV.", "Up to 8 eV, the mean ε₂, smoothed by 0.1 eV, has 5 peaks, of which the lowest in energy and the most prominent are 19 at 0.6 eV, 3.3 at 2.5 eV, 1.4 at 4.7 eV and 4.1 at 7.8 eV.", "Light of 589 nm lies above the direct gap, so the index there is the real part of a complex one, which we haven't tested and which can change fast with the wavelength. The mean index doesn't rise from 656 nm to 486, where it is 2.47 and 2.02, so it has no Abbe number.", "The mean indices, the absorption, its onsets and the efficiency are from n and k averaged over the three principal polarisations, whose permittivities are the eigenvalues of the complex tensor. The electronic permittivity is the mean of those eigenvalues in the static limit, and so needn't be the mean index squared. At 589 nm the three polarisations have indices of 1.77, 2.24 and 2.79, and coefficients 4πk/λ of 28, 0.58 and 12 per μm. The onsets that are given for single polarisations are for linear ones, which needn't be these. Where the polarisations differ much, a real film or powder can be far from their mean, depending on its grains' size and orientation.", "Sunlight (AM1.5G) offers 63.9 mA/cm² above the band gap of 0.57 eV, of which a film 500 nm thick on a mirror, with no reflection at its front, absorbs 59.2. With only the radiative loss of a perfect absorber with that gap, a film's efficiency would be 16.4%. That is as uncertain as the absorption near the edge.", "Part of the solar current comes from photon energies at which a polarisation has a negative ε₁, and a flat face would reflect over 90% of its light. Leaving those k out would lower the efficiency from 16.4 to 13.4%.", "The shift exceeds the gap that it corrects, so the strength of the absorption near the edge is uncertain. Where that absorption is strong, the index is uncertain too, even at long wavelengths. In a magnet one shift for all transitions is crude, and those within an ion's own shell, which colour many such crystals, are missing. If p, d or f levels of Tl form a band edge, spin–orbit coupling mixes them, which can brighten a weak or forbidden transition, though not one that parity forbids, and can shrink the spread between polarisations.", "The remaining notes are on the crystal's structure and ground state.", "In r²SCAN+rVV10, a gap as narrow as this crystal's is often half the real one, or less."]}, "run_times": {"this_property": ["HSE06 single point with band energies, 2 runs (24 atoms, 16 k-points, spin-polarised): 52 s (bands at 3 k-points) and 53 s (bands at 7 k-points) on 32 vCPUs (Intel Xeon).", "PBEsol+U single point (24 atoms, 6 k-points, spin-polarised): 16 s on 4 vCPUs (Intel Xeon).", "HSE06 single point (24 atoms, 16 k-points, spin-polarised): 24 s on 32 vCPUs (Intel Xeon).", "r²SCAN+rVV10 single point with independent-particle optics (24 atoms, 144 k-points, 36-point k-mesh for the optics, 238 bands, k·p interpolation between the k-points, spin-polarised): 3.4 min on 16 vCPUs (Intel Xeon).", "r²SCAN+rVV10 single point with independent-particle optics (24 atoms, 144 k-points, 1 k-point for the optics, 41 empty bands, spin-polarised): 98 s on 16 vCPUs (Intel Xeon).", "Together these used 2.5 vCPU-hours."]}}